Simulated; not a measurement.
{"formula": "CaFe2Ti2(PO4)6", "space_group": "R3", "property": "band gap and magnetic moments under pressure", "method": {"name": "r²SCAN+U (U = 2.5 eV on Fe and 1.4 eV on Ti), from cells of slightly less and more volume with the shape and atoms relaxed, at 0 K", "program": "dft", "known_error": "In our tests of r²SCAN on nine mostly stiff crystals without moments, the gap's dE/d ln V was on average 1.0 eV from the measured one and its dE/dP 7 meV per GPa, though a soft crystal's error per GPa can be many times that, and those tests say nothing of a magnet's slopes."}, "notes": ["The remaining notes are on the crystal's structure and ground state.", "In our tests on oxides, the gap in r²SCAN with a U missed measured ones by 0.5 eV on average, and was about as often too wide as too narrow.", "r²SCAN+U can choose the wrong magnetic order, or give one to a crystal that really has none."], "caution": "The crystal's structure or ground state is in some doubt; see the notes after the results.", "values": {"gap_slope_with_pressure_meV_per_GPa": 87.6, "gap_slope_with_log_volume_eV": -4.9, "least_direct_gap_slope_with_log_volume_eV": -4.98, "log_moment_slope_with_log_volume": 0.86, "hydrostatic_bulk_modulus_GPa": 55.9}, "structure": {"cell": {"a": 8.273, "c": 22.185}, "sites": [["Ca", "3a", 0, 0, -0.0003], ["Fe", "3a", 0, 0, 0.1473], ["Fe", "3a", 0, 0, 0.6473], ["Ti", "3a", 0, 0, 0.3537], ["Ti", "3a", 0, 0, 0.853], ["P", "9b", 0.0037, 0.2852, 0.747], ["P", "9b", 0.0427, 0.6637, 0.918], ["O", "9b", 0.0192, 0.8102, 0.1919], ["O", "9b", -0.0271, 0.805, 0.9133], ["O", "9b", 0.0846, 0.219, 0.6955], ["O", "9b", 0.0825, 0.2246, 0.4004], ["O", "9b", 0.144, 0.4756, 0.4733], ["O", "9b", 0.1872, 0.7385, 0.969], ["O", "9b", 0.2022, 0.7494, 0.2633], ["O", "9b", 0.1447, 0.4937, 0.7503]], "relaxed_in": "r²SCAN+U (U = 2.5 eV on Fe and 1.4 eV on Ti)", "starting_structure": "a calculated one from the Materials Project"}, "ground_state": {"method": "r²SCAN+U", "program": "dft", "energy_above_hull_meV_per_atom": 53, "band_gap_eV": 0.49, "magnetic_order": "ferromagnetic", "kind_of_order_is_decided_in_this_method": false}, "notes_on_the_results": {"notes": ["With 2% less and more volume (steps of 0.02 in ln V), and the shape and atoms relaxed, in the same magnetic order, the pressure changes by +1.16 and −1.08 GPa, which is a bulk modulus of 55.9 GPa. Each 1% of volume changes a by 0.48% and c by 0.04%.", "The r²SCAN+U gap changes by +98 meV when squeezed and by −98 meV when stretched, so dE/d ln V is −4.90 eV and dE/dP is 87.6 meV per GPa.", "The least direct gap changes by +100 meV when squeezed and by −99 meV when stretched, so its dE/d ln V is −4.98 eV and its dE/dP is 89.0 meV per GPa.", "The integral of the spin density's size, which is 0.27 μB per atom, changes by −1.61% when squeezed and by +1.85% when stretched, so d ln m/d ln V is 0.86. The net moment doesn't change.", "The remaining notes are on the crystal's structure and ground state.", "The crystal's relaxation moved far from the starting structure.", "The magnetic order is undecided, since the lowest states are too close to rank with confidence."]}, "run_times": {"this_property": ["r²SCAN+U relaxation in a fixed cell, 5 runs (35 atoms, 98 k-points, spin-polarised): from 82 s (4 steps) to 2.8 min (7 steps) on 16 vCPUs, summing to 10 min.", "r²SCAN+U single point with band energies, 3 runs (35 atoms, 98 k-points, spin-polarised): from 47 s (bands at 19 k-points) to 55 s (bands at 34 k-points) on 16 vCPUs (AMD EPYC), summing to 2.5 min.", "Together these used 3.3 vCPU-hours."]}}